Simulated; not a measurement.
{"formula": "Cu2Ti3P6TeO24", "space_group": "R3", "property": "relaxed structure and formation energy", "method": {"name": "r²SCAN", "program": "dft", "known_error": "On oxides and halides in our tests, it missed measured formation enthalpies by 0.07 eV per atom and volumes by 1% on average. Its competing phases and elements may have used any of our builds. Put on one zero, their energies agreed within 0.13 meV per atom in nine of ten, but about one magnetic run in fifty ended in another state."}, "notes": ["A learned potential took the relaxation's first steps, and DFT finished it. No distortion of lower symmetry was looked for, except any that an order of spins or orbitals brings, so the crystal may be unstable against one.", "The values with spin–orbit coupling rest on a further run, with no atom moved. All the others leave it out.", "The hull is built from a list of measured and predicted phases of these elements, in the same method. Most of those were relaxed by a learned potential and then loosely by DFT, which in a few left the potential's cell as it was.", "In our tests the cohesive energies of 22 transition metals missed by 0.4 eV per atom on average, and a compound carries its elements' errors in proportion.", "A label such as Cu1 counts that element's sites, in the structure's order.", "Our list of phases has no other structure of this formula, so none was compared.", "The relaxed crystal is itself among the listed phases, one from the Materials Project.", "r²SCAN binds monovalent Cu in oxides too weakly against divalent Cu and the metal, by about 0.1 eV for each Cu atom in our test against measurement. So it makes Cu₂O unstable against CuO and Cu, though the real one is stable.", "r²SCAN puts Cu's and Ag's filled d levels too high, so such a compound's gap is typically 0.8 to 1.5 eV too narrow, and can close."], "caution": "Some of these results are doubtful; see the notes after them.", "structure": {"cell": {"a": 8.662, "c": 21.148}, "sites": [["Cu", "3a", 0, 0, 0.0009], ["Cu", "3a", 0, 0, 0.4949], ["Ti", "3a", 0, 0, 0.1374], ["Ti", "3a", 0, 0, 0.3528], ["Ti", "3a", 0, 0, 0.6378], ["P", "9b", 0.0011, 0.2981, 0.7442], ["P", "9b", 0.0112, 0.72, 0.2465], ["Te", "3a", 0, 0, 0.8547], ["O", "9b", 0.0093, 0.816, 0.1858], ["O", "9b", 0.0032, 0.1871, 0.6882], ["O", "9b", 0.0287, 0.8332, 0.3038], ["O", "9b", -0.0029, 0.1765, 0.4097], ["O", "9b", 0.0363, 0.8297, 0.9221], ["O", "9b", 0.1331, 0.446, 0.4735], ["O", "9b", 0.1771, 0.4769, 0.7433], ["O", "9b", 0.1705, 0.6879, 0.2431]], "relaxed_in": "r²SCAN", "before_relaxation": {"source": "a calculated one from the Materials Project", "space_group": "R3", "cell": {"a": 8.743, "c": 21.499}, "sites": [["Cu", "3a", 0, 0, 0], ["Cu", "3a", 0, 0, 0.4959], ["Ti", "3a", 0, 0, 0.1376], ["Ti", "3a", 0, 0, 0.353], ["Ti", "3a", 0, 0, 0.6377], ["P", "9b", 0.0014, 0.2975, 0.7433], ["P", "9b", 0.0081, 0.7189, 0.2465], ["Te", "3a", 0, 0, 0.8529], ["O", "9b", 0.0066, 0.8165, 0.1865], ["O", "9b", 0.0086, 0.1905, 0.6873], ["O", "9b", 0.0105, 0.8227, 0.3042], ["O", "9b", 0.0131, 0.1834, 0.4097], ["O", "9b", 0.0273, 0.827, 0.9196], ["O", "9b", 0.1294, 0.4537, 0.4717], ["O", "9b", 0.1696, 0.4831, 0.7426], ["O", "9b", 0.1743, 0.6976, 0.2444]]}}, "values": {"formation_energy_eV_per_atom": -2.317, "energy_above_hull_meV_per_atom": 62, "cohesive_energy_eV_per_atom": 5.45, "band_gap_eV": 0.68, "gap_is_direct": true, "least_direct_gap_eV": 0.68, "density_g_per_cm3": 3.51, "volume_Å3_per_atom": 12.72, "magnetic_order": "none", "formation_energy_with_spin_orbit_eV_per_atom": -2.315, "band_gap_with_spin_orbit_eV": 0.66, "least_direct_gap_with_spin_orbit_eV": 0.66, "dimensions_of_bonding": 3, "is_polar": true, "nearest_neighbours_Å": {"P–O": 1.52, "Ti–O": 1.89, "Te–O": 2.09, "Cu–O": 2.21}, "neighbours": {"Cu1": "6 O (3 at 2.21 and 3 at 2.35 Å)", "Cu2": "6 O (3 at 2.29 and 3 at 2.37 Å)", "Ti1 and Ti3": "6 O at 1.93 to 1.99 Å [TiO₆ octahedron, angles 82 to 95°]", "Ti2": "6 O (3 at 1.89 and 3 at 1.96 Å) [TiO₆ octahedron, angles 86 to 95°]", "P1 and P2": "4 O at 1.52 to 1.55 Å", "Te": "6 O (3 at 2.09 and 3 at 2.18 Å) [TeO₆ octahedron, angles 82 to 98°]", "O1, O2 and O3": "1 P at 1.52 to 1.53 Å and 1 Ti at 1.89 to 1.93 Å (P–O–Ti 155 to 163°)", "O4, O7 and O8": "1 P at 1.53 to 1.54 Å, 1 Ti at 1.96 to 1.99 Å and 1 Cu at 2.21 to 2.37 Å", "O5": "1 P at 1.55 Å, 1 Te at 2.18 Å and 1 Cu at 2.35 Å", "O6": "1 P at 1.53 Å and 1 Te at 2.09 Å (P–O–Te 147°)"}, "shortest_distances_of_other_pairs_Å": {"Cu–Ti": 2.89}, "lowest_mixture_of_other_formulas": [{"formula": "TiP2O7", "space_group": "P2_1/c", "share_of_atoms": 0.633, "formation_energy_eV_per_atom": -2.691, "structure_is_by_analogy": true}, {"formula": "Cu3(PO4)2", "space_group": "P-1", "share_of_atoms": 0.171, "formation_energy_eV_per_atom": -1.667, "structure_is_from": "the Materials Project"}, {"formula": "CuTi2O2(PO4)2", "space_group": "P2_1/c", "share_of_atoms": 0.104, "formation_energy_eV_per_atom": -2.578, "structure_is_from": "OQMD"}, {"formula": "TiTe3O8", "space_group": "Ia-3", "share_of_atoms": 0.074, "formation_energy_eV_per_atom": -1.645, "structure_is_from": "the Materials Project"}, {"formula": "CuTe", "space_group": "C2/m", "share_of_atoms": 0.018, "formation_energy_eV_per_atom": -0.091, "structure_is_from": "our own calculations"}], "energy_above_that_mixture_meV_per_atom": 62}, "notes_on_the_results": {"notes": ["With a gap as narrow as this crystal's, r²SCAN can put the wrong valley lowest, as it does in Ge.", "Through its 6 O, Cu1 shares faces with 1 Ti and 1 Te, and corners with 6 P. Through its 6 O, Cu2 shares faces with 2 Ti, and corners with 6 P. Through its 6 O, each Ti shares a face with 1 Cu, and corners with 6 P. Through its 4 O, each P shares corners with 2 Cu, 3 Ti and 1 Te. Through its 6 O, Te shares a face with 1 Cu, and corners with 6 P.", "The formation energy is relative to fcc Cu, ω-Ti (lower in r²SCAN than its usual form), black P (measured enthalpies usually start from red P or else from white P, which lies higher), trigonal Te and O₂ molecules.", "The CuTe in the mixture lies 12 meV per atom below a measured form, which is in space group Pmmn (COD 1526237).", "No moments survive from a start with parallel spins.", "The band gap is direct, at Γ. The valence bands are as high at the zone-boundary point k = (0.5, 0, 0.5), to within 0.01 eV. Here k is in the reciprocal axes of the conventional cell."]}, "run_times": {"relaxation_and_ground_state": ["The learned potential PET-MAD, first guess at the structure, which DFT may not use (36 atoms): 25 s on 4 vCPUs (AMD EPYC).", "r²SCAN single point, 3 runs (36 atoms): from 16 s (3×3×3 k-mesh, spin-polarised) to 26 s (128 k-points) on 16 vCPUs (AMD EPYC), summing to 60 s.", "r²SCAN single point (36 atoms, 3×3×3 k-mesh): 25 s on 4 vCPUs (AMD EPYC).", "r²SCAN relaxation (36 atoms, 50 k-points, 11 steps): 26 s on 16 vCPUs (AMD EPYC).", "r²SCAN single point with band energies, 3 runs (36 atoms, 4×4×4 k-mesh): from 20 s (bands at 7 k-points) to 41 s (bands at 71 k-points) on 16 vCPUs (AMD EPYC), summing to 92 s.", "r²SCAN+SOC single point with band energies (36 atoms, 3×3×3 k-mesh, bands at 9 k-points): 30 s on 16 vCPUs (AMD EPYC).", "Together these used 59 vCPU-minutes."]}}